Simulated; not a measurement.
{"formula": "Mn2RuAl", "space_group": "F-43m", "property": "plasma frequency and Fermi velocity", "method": {"name": "r²SCAN", "program": "The DFT code and BoltzTraP2 26.3.1", "known_error": "In our tests on 28 metals, its plasma frequencies missed the measured ones by 13% in the median and were mostly too high, most of all in the magnets Fe and FeSn, at 1.7 and 2.6 times the measured."}, "notes": ["BoltzTraP2 interpolated the bands from 213 irreducible k-points. The sums over the Fermi surface are at 300 K, without spin–orbit coupling, averaged over magnetic domains. The plasma frequency is Drude's, unscreened. All electrons are taken to have one mean free path λ, which isn't calculated. Correlations that make electrons heavier are left out.", "These are the figures of the magnetic order that is given, and can change much with that order.", "The remaining notes are on the crystal's structure and ground state.", "r²SCAN can give a metal moments that are too large, or that the real one lacks, and can choose the wrong order.", "r²SCAN's large moments on Mn made several metals' volumes over 5% too large in our tests."], "caution": "The crystal's structure or ground state is in some doubt; see the notes after the results.", "structure": {"cell": {"a": 6.054}, "sites": [["Mn", "4a", 0, 0, 0], ["Mn", "4c", 0.25, 0.25, 0.25], ["Ru", "4b", 0.5, 0.5, 0.5], ["Al", "4d", 0.75, 0.75, 0.75]], "relaxed_in": "r²SCAN", "starting_structure": "a calculated one from the Alexandria database"}, "values": {"plasma_frequency_eV": 3.73, "rms_fermi_velocity_1e5_m_per_s": 4.71, "resistivity_times_mean_free_path_1e-16_ohm_m2": 16.9}, "ground_state": {"method": "r²SCAN", "program": "dft", "energy_above_hull_meV_per_atom": 17, "magnetic_order": "antiferromagnetic"}, "notes_on_the_results": {"notes": ["On their own k-mesh, these sums have 0.33 states per eV and atom at the Fermi level.", "The remaining notes are on the crystal's structure and ground state.", "In its magnetic order, a distortion strains the crystal by up to 0.4% and shifts atoms by up to 0.07 Å, which is averaged out in the structure that is given."]}, "run_times": {"this_property": ["r²SCAN single point with band energies, 3 runs (8 atoms, 864 k-points, spin-polarised): from 15 s (bands at 98 k-points) to 25 s (bands at 320 k-points) on 16 vCPUs (AMD EPYC), summing to 57 s.", "BoltzTraP2, band interpolation and Boltzmann transport, 2 runs (8 atoms, 8 bands): 6 s (98 irreducible k-points) and 6 s (213 irreducible k-points) on 4 vCPUs (Intel Xeon).", "Together these used 16 vCPU-minutes."]}}